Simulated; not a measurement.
{"formula": "ZnIn2Ga9", "space_group": "P4/mmm", "property": "relaxed structure and formation energy", "method": {"name": "r²SCAN", "program": "dft", "known_error": "On alloys and other crystals with few anions or none in our tests, it missed measured formation enthalpies by 0.05 eV per atom and volumes by 1.5% on average. Its competing phases and elements may have used any of our builds. Put on one zero, their energies agreed within 0.13 meV per atom in nine of ten, but about one magnetic run in fifty ended in another state."}, "notes": ["The hull is built from a list of measured and predicted phases of these elements, in the same method. Most of those were relaxed by a learned potential and then loosely by DFT, which in a few left the potential's cell as it was.", "The states at the Fermi level are averaged over about 0.1 eV.", "A label such as Ga1 counts that element's sites, in the structure's order.", "The formation energy is relative to hcp Zn, tetragonal In and α-Ga.", "Our list of phases has no other structure of this formula, so none was compared."], "caution": "Some of these results are doubtful; see the notes after them.", "structure": {"cell": {"a": 3.836, "c": 15.88}, "sites": [["Zn", "1a", 0, 0, 0], ["In", "2g", 0, 0, 0.2925], ["Ga", "1c", 0.5, 0.5, 0], ["Ga", "2e", 0, 0.5, 0.5], ["Ga", "2h", 0.5, 0.5, 0.3709], ["Ga", "4i", 0, 0.5, 0.1382]], "relaxed_in": "r²SCAN", "before_relaxation": {"source": "a calculated one from the Alexandria database", "space_group": "P4/mmm", "cell": {"a": 4.251, "c": 13.2}, "sites": [["Zn", "1a", 0, 0, 0], ["In", "2g", 0, 0, 0.3221], ["Ga", "1c", 0.5, 0.5, 0], ["Ga", "2e", 0, 0.5, 0.5], ["Ga", "2h", 0.5, 0.5, 0.3313], ["Ga", "4i", 0, 0.5, 0.1471]]}}, "values": {"formation_energy_eV_per_atom": 0.116, "energy_above_hull_meV_per_atom": 119, "cohesive_energy_eV_per_atom": 2.54, "band_gap_eV": 0.0, "states_at_fermi_level_per_eV_per_atom": 0.39, "unenhanced_sommerfeld_coefficient_mJ_per_K2_per_mol_of_atoms": 0.93, "density_g_per_cm3": 6.56, "volume_Å3_per_atom": 19.47, "magnetic_order": "none", "dimensions_of_bonding": 3, "is_polar": false, "nearest_neighbours_Å": {"Ga–Ga": 2.71, "Zn–Ga": 2.71, "In–Ga": 2.98}, "neighbours": {"Zn": "12 Ga (4 at 2.71 and 8 at 2.91 Å) [cuboctahedron]", "In": "8 Ga (4 at 2.98 and 4 at 3.11 Å)", "Ga1": "4 Zn at 2.71 Å and 8 Ga at 2.91 Å [cuboctahedron]", "Ga2": "8 Ga (4 at 2.71 and 4 at 2.81 Å) [distorted cube]", "Ga3": "4 Ga at 2.81 Å and 4 In at 2.98 Å", "Ga4": "6 Ga (4 at 2.71 and 2 at 2.91 Å), 2 Zn at 2.91 Å and 2 In at 3.11 Å"}, "shortest_distances_of_other_pairs_Å": {"Zn–Zn": 3.84, "In–In": 3.84}, "lowest_mixture_of_other_formulas": [{"formula": "Ga", "share_of_atoms": 0.75}, {"formula": "ZnIn2", "space_group": "Fm-3m", "share_of_atoms": 0.25, "formation_energy_eV_per_atom": -0.011, "structure_is_from": "Alexandria"}], "energy_above_that_mixture_meV_per_atom": 119}, "notes_on_the_results": {"notes": ["DFT reaches this structure both by itself and after a learned potential has taken the relaxation's first steps. No distortion of lower symmetry was looked for, except any that an order of spins or orbitals brings, so the crystal may be unstable against one.", "The crystal's relaxation moved far from the starting structure.", "No moments survive from a start with parallel spins."]}, "run_times": {"relaxation_and_ground_state": ["The learned potential PET-MAD, first guess at the structure, which DFT may not use (12 atoms): 10 s on 4 vCPUs (Intel Xeon).", "r²SCAN single point, 4 runs (12 atoms): from 11 s (36 k-points, spin-polarised) to 22 s (243 k-points, spin-polarised, light settings) on 4 vCPUs, summing to 64 s.", "r²SCAN relaxation, 4 runs (12 atoms): from 8 s (196 k-points, 2 steps) to 15 s (392 k-points, 4 steps) on 16 vCPUs (AMD EPYC), summing to 51 s.", "r²SCAN relaxation, 2 runs (12 atoms, 64 k-points): 14 s (4 steps) and 31 s (13 steps) on 4 vCPUs.", "r²SCAN single point with band energies (12 atoms, 200 k-points, bands at 111 k-points): 7 s on 16 vCPUs (AMD EPYC).", "Together these used 23 vCPU-minutes."]}}